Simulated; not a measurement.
{"material": "amorphous SiO₂/largely crystalline HfO₂ with an oxide layer of 50% Ba and 50% Th", "family": "dipole layers between amorphous silica and largely crystalline hafnia", "design": {"dopant": "Ba", "codopant": "Th", "share": 50}, "added_cations_1e14_per_cm2": {"Ba": 3.63, "Th": 3.63}, "method": "Learned potentials made this structure. NEP89 quenched the two films, and PET-MAD relaxed them, and then, with every mass set to 25 u, melted the middle of the stack at 5000 K, held it at 3200 K for 4.5 ps, cooled it to 1400 K in 9 ps and then to 100 K, and relaxed it. r²SCAN at 500 eV (PAW, Γ point, dipole correction) then relaxed it for up to 12 steps, towards 0.12 eV/Å. Atoms tagged 0 stayed where the potentials put them, and those tagged 2 moved as one body. The undoped stacks' and crystalline oxides' values were calculated beforehand in the DFT code, with the same PAW files. A threshold shift is the vacuum step of a blank, which is the same stack with a layer of HfO₂, less this stack's.", "check_against_measurements": "This method missed its check: for six elements, differences between mean shifts were 0.32 V off, where 0.25 was allowed and predicting no change gives 0.44. That supports a large change's direction, and not its size. The other quantities are unchecked. No measured shift was compared for Ba. No measured shift was compared for Th.", "limits": "There is no silicon channel, gate metal or fixed charge, and the layer was put at the interface by hand. The potentials have no explicit long-range electrostatics. PET-MAD's energies favour large dipoles more than r²SCAN's do, so it probably exaggerates differences between layers. The slab's free faces can set its gap. The melt's height is fixed by an assumed volume for each oxide, which the added thickness mostly repeats.", "note": "This is one small glass. Its step scatters from glass to glass by 0.6 to 1.2 V, depending on the layer, so only the mean of many is a prediction. A state's shares are as the DFT code divides it among the atoms, and another division would give other shares.", "zero_of_the_shifts": "The blank only adds HfO₂ to HfO₂, which should shift nothing, yet its vacuum step lies 0.26 ± 0.05 V from that of the stack with no layer, for an unknown cause. So the zero of these shifts is unsure by about that much, and those from the blank were mostly more negative than the measured ones.", "threshold_shift_of_all_cells_V": {"mean": -1.018, "standard_error": 0.074, "cells": 128, "mean_from_the_stack_with_no_layer": -0.753}, "r2SCAN": {"vacuum_step_hafnia_less_silica_eV": -0.82, "slab_gap_eV": 4.289, "highest_filled_state_shares": {"O": 0.93, "Si": 0.01, "Hf": 0.02, "Ba": 0.01, "Th": 0.03}, "lowest_empty_state_shares": {"O": 0.5, "Si": 0.02, "Hf": 0.24, "Ba": 0.12, "Th": 0.11}, "threshold_shift_V": -0.446, "largest_force_left_eV_per_angstrom": 0.117, "dopants": {"Ba": {"effective_coordination_number": 6.98, "oxygen_bond_angstrom": 2.761, "share_of_its_oxygens_on_Si": 0.65, "share_of_its_oxygens_on_Hf": 0.35}, "Th": {"effective_coordination_number": 4.28, "oxygen_bond_angstrom": 2.24, "share_of_its_oxygens_on_Si": 0.72, "share_of_its_oxygens_on_Hf": 0.11}}, "Si_O_Si_bridges": 39, "oxygens_on_one_Si": 18, "O_O_bonds": 0}, "structure_from_the_learned_potentials": {"cell_angstrom": [10.5, 10.5, 30.0], "elements": "O O Si O O O O O O Si Si O Si Si Si O O O Si O O O Si O O O Si Si O O Si O O O Si O Si O O Si O O O O O Si O Si O Si Si O O Si Si Si O O O O O Si O O O O Si Si O O O O Hf O O Hf Hf O O Hf O O O Hf O O O O O O O O O Hf O O O Hf Hf O O Hf O Hf O O Hf O Hf O Hf O O O Hf O Hf Hf O O O O O Hf Hf O Hf Hf Hf Hf O O O O O O Hf O O O O Hf O O O O Ba Ba Ba Th Th O O O Ba O O O Th O Th O O O", "tags": "01111011100000101111101111100001011011100010001001100011011011101101010121122121111122211211222211222111122221212111122222112112111111221122222211111111111111111111", "positions_angstrom": [[4.499, 5.243, 8.292], [0.112, 2.656, 10.299], [5.794, 2.314, 11.09], [10.371, 8.988, 12.006], [2.193, 10.395, 11.961], [5.368, 9.921, 8.122], [8.785, 4.618, 13.197], [9.119, 0.216, 10.359], [9.848, 5.736, 11.034], [0.792, 3.009, 8.943], [7.914, 2.068, 6.668], [8.447, 5.785, 8.802], [2.76, 0.124, 5.928], [0.438, 2.083, 6.158], [8.688, 6.514, 10.222], [2.792, 8.955, 5.515], [5.996, 4.202, 17.132], [9.059, 8.056, 9.876], [10.145, 5.28, 12.581], [7.363, 6.529, 11.194], [3.771, 7.873, 18.852], [0.823, 3.657, 5.773], [2.135, 9.366, 10.713], [5.713, 0.98, 10.117], [6.824, 8.032, 13.408], [7.861, 5.539, 15.674], [3.348, 6.541, 11.815], [3.788, 9.513, 8.316], [1.086, 4.467, 8.224], [6.609, 2.054, 5.663], [2.963, 7.455, 6.345], [2.434, 7.884, 11.401], [4.731, 3.863, 6.038], [5.01, 1.991, 12.476], [3.845, 4.299, 9.571], [4.02, 1.155, 5.51], [7.573, 4.582, 17.054], [0.864, 9.414, 9.721], [4.915, 7.096, 11.935], [8.201, 5.135, 7.345], [9.337, 1.757, 5.915], [6.716, 5.608, 6.776], [9.421, 1.439, 12.761], [8.079, 3.522, 7.372], [2.84, 0.066, 7.547], [6.01, 0.874, 8.538], [5.181, 3.593, 10.307], [5.057, 2.26, 6.196], [9.622, 5.495, 6.574], [8.391, 0.94, 11.646], [7.592, 4.708, 14.231], [3.342, 8.028, 7.822], [1.396, 0.926, 5.468], [5.08, 5.308, 6.763], [3.816, 9.416, 16.089], [6.417, 6.762, 12.472], [7.493, 1.018, 7.859], [3.337, 5.439, 10.654], [7.206, 3.239, 14.714], [1.676, 6.366, 6.362], [2.654, 3.177, 9.444], [7.71, 9.4, 13.765], [7.413, 2.234, 11.345], [4.261, 6.503, 5.965], [3.519, 9.616, 9.903], [10.354, 6.581, 13.485], [0.707, 5.04, 6.712], [9.905, 9.287, 10.503], [0.707, 1.94, 7.74], [0.801, 4.19, 12.703], [5.08, 1.998, 7.809], [7.613, 10.112, 12.256], [9.064, 4.803, 22.993], [5.59, 7.608, 20.534], [9.163, 2.331, 20.58], [3.812, 2.216, 24.099], [7.312, 2.217, 24.101], [3.658, 2.622, 18.77], [5.561, 6.165, 24.474], [2.08, 9.107, 19.02], [2.07, 2.372, 20.779], [5.66, 5.099, 20.64], [7.326, 7.98, 18.78], [8.982, 9.241, 19.168], [0.308, 8.94, 22.717], [9.065, 3.361, 24.523], [3.812, 8.939, 22.714], [3.671, 3.4, 15.331], [5.43, 2.348, 20.618], [3.816, 6.217, 22.515], [0.994, 7.332, 15.729], [6.338, 5.48, 13.489], [7.306, 8.938, 22.716], [9.056, 10.052, 23.0], [7.31, 6.219, 22.515], [9.057, 0.917, 24.473], [2.068, 5.132, 20.926], [0.256, 6.54, 20.359], [5.56, 10.055, 23.003], [7.316, 3.689, 22.707], [2.061, 3.358, 24.517], [0.361, 1.189, 20.425], [9.082, 9.351, 17.103], [5.353, 3.76, 19.127], [9.02, 5.098, 20.781], [0.312, 6.22, 22.514], [5.564, 4.805, 22.992], [5.56, 0.92, 24.48], [0.309, 7.462, 24.103], [0.356, 10.39, 18.891], [3.81, 7.463, 24.103], [9.046, 7.671, 20.623], [9.056, 8.607, 24.528], [5.533, 10.322, 20.826], [9.25, 3.771, 19.153], [1.967, 7.617, 20.507], [7.36, 6.55, 20.301], [0.31, 2.216, 24.097], [2.06, 6.163, 24.47], [3.814, 3.687, 22.705], [2.06, 0.916, 24.47], [0.308, 0.968, 22.514], [0.127, 7.812, 18.623], [7.269, 1.339, 20.426], [7.306, 7.463, 24.104], [7.269, 3.014, 19.161], [2.057, 3.858, 19.41], [2.06, 10.05, 22.998], [5.527, 9.087, 18.997], [3.798, 6.553, 20.366], [3.673, 5.136, 18.87], [9.07, 10.38, 20.87], [7.279, 0.05, 18.901], [2.4, 9.448, 16.947], [3.818, 0.968, 22.516], [2.06, 8.606, 24.526], [3.788, 1.16, 20.432], [0.491, 2.603, 18.775], [7.307, 0.969, 22.517], [0.312, 3.688, 22.703], [5.557, 8.61, 24.532], [2.064, 4.802, 22.992], [9.06, 6.165, 24.472], [5.563, 3.363, 24.518], [9.101, 8.958, 14.476], [4.092, 0.463, 15.557], [4.783, 9.792, 12.537], [9.058, 1.124, 15.658], [2.048, 1.582, 16.715], [5.237, 2.178, 14.798], [1.196, 8.273, 13.686], [3.777, 10.407, 18.901], [7.966, 5.499, 18.383], [2.066, 10.297, 20.83], [3.632, 6.001, 15.753], [3.494, 8.59, 14.699], [5.107, 8.914, 16.927], [8.782, 3.498, 17.083], [9.548, 7.426, 16.48], [6.866, 0.01, 14.599], [1.054, 2.038, 12.469], [2.755, 6.299, 13.27], [0.426, 5.109, 18.9], [0.979, 1.365, 14.479]]}, "structure_after_r2SCAN": {"cell_angstrom": [10.5, 10.5, 30.0], "elements": "O O Si O O O O O O Si Si O Si Si Si O O O Si O O O Si O O O Si Si O O Si O O O Si O Si O O Si O O O O O Si O Si O Si Si O O Si Si Si O O O O O Si O O O O Si Si O O O O Hf O O Hf Hf O O Hf O O O Hf O O O O O O O O O Hf O O O Hf Hf O O Hf O Hf O O Hf O Hf O Hf O O O Hf O Hf Hf O O O O O Hf Hf O Hf Hf Hf Hf O O O O O O Hf O O O O Hf O O O O Ba Ba Ba Th Th O O O Ba O O O Th O Th O O O", "tags": "01111011100000101111101111100001011011100010001001100011011011101101010121122121111122211211222211222111122221212111122222112112111111221122222211111111111111111111", "positions_angstrom": [[4.499, 5.243, 8.292], [0.046, 2.681, 10.265], [5.781, 2.385, 11.042], [10.256, 9.054, 11.882], [2.111, 10.379, 11.925], [5.368, 9.921, 8.122], [8.694, 4.78, 12.98], [9.05, 0.313, 10.236], [9.872, 5.94, 10.958], [0.792, 3.009, 8.943], [7.914, 2.068, 6.668], [8.447, 5.785, 8.802], [2.76, 0.124, 5.928], [0.438, 2.083, 6.158], [8.679, 6.65, 10.137], [2.792, 8.955, 5.515], [5.893, 4.479, 16.874], [9.033, 8.168, 9.684], [10.115, 5.405, 12.486], [7.334, 6.727, 11.072], [3.692, 8.286, 18.649], [0.823, 3.657, 5.773], [2.063, 9.4, 10.632], [5.686, 1.017, 10.112], [6.679, 8.181, 13.272], [7.738, 5.79, 15.402], [3.272, 6.63, 11.694], [3.788, 9.513, 8.316], [1.086, 4.467, 8.224], [6.609, 2.054, 5.663], [2.963, 7.455, 6.345], [2.276, 7.873, 11.205], [4.731, 3.863, 6.038], [4.992, 2.122, 12.434], [3.803, 4.312, 9.551], [4.02, 1.155, 5.51], [7.466, 4.89, 16.803], [0.818, 9.563, 9.623], [4.821, 7.248, 11.719], [8.201, 5.135, 7.345], [9.337, 1.757, 5.915], [6.716, 5.608, 6.776], [9.394, 1.518, 12.643], [8.079, 3.522, 7.372], [2.84, 0.066, 7.547], [6.01, 0.874, 8.538], [5.15, 3.638, 10.252], [5.057, 2.26, 6.196], [9.622, 5.495, 6.574], [8.356, 1.044, 11.528], [7.502, 4.893, 14.003], [3.342, 8.028, 7.822], [1.396, 0.926, 5.468], [5.08, 5.308, 6.763], [3.714, 9.67, 15.893], [6.312, 6.927, 12.29], [7.493, 1.018, 7.859], [3.263, 5.436, 10.624], [7.157, 3.424, 14.519], [1.676, 6.366, 6.362], [2.613, 3.16, 9.461], [7.576, 9.551, 13.635], [7.4, 2.354, 11.239], [4.261, 6.503, 5.965], [3.486, 9.663, 9.89], [10.337, 6.645, 13.463], [0.707, 5.04, 6.712], [9.847, 9.39, 10.374], [0.707, 1.94, 7.74], [0.732, 4.275, 12.603], [5.08, 1.998, 7.809], [7.53, 10.246, 12.129], [8.976, 5.258, 22.756], [5.527, 8.045, 20.299], [9.083, 2.775, 20.348], [3.724, 2.672, 23.861], [7.224, 2.672, 23.863], [3.575, 3.031, 18.544], [5.473, 6.621, 24.236], [1.98, 9.491, 18.816], [1.985, 2.812, 20.55], [5.559, 5.538, 20.398], [7.279, 8.38, 18.521], [8.905, 9.677, 18.949], [0.22, 9.395, 22.48], [8.977, 3.816, 24.285], [3.724, 9.394, 22.476], [3.545, 3.617, 15.227], [5.338, 2.785, 20.401], [3.728, 6.672, 22.277], [0.834, 7.642, 15.66], [6.226, 5.604, 13.251], [7.218, 9.393, 22.478], [8.969, 10.507, 22.763], [7.222, 6.674, 22.277], [8.97, 1.372, 24.235], [1.995, 5.56, 20.68], [0.161, 6.97, 20.133], [5.472, 10.511, 22.766], [7.228, 4.144, 22.469], [1.973, 3.814, 24.279], [0.28, 1.628, 20.189], [9.013, 9.779, 16.907], [5.264, 4.167, 18.914], [8.922, 5.539, 20.525], [0.224, 6.675, 22.276], [5.477, 5.26, 22.754], [5.473, 1.376, 24.242], [0.221, 7.918, 23.866], [0.292, 10.82, 18.664], [3.722, 7.918, 23.866], [8.944, 8.111, 20.42], [8.968, 9.062, 24.29], [5.444, 10.766, 20.594], [9.17, 4.184, 18.913], [1.885, 8.032, 20.297], [7.282, 6.983, 20.064], [0.222, 2.671, 23.859], [1.972, 6.619, 24.232], [3.726, 4.143, 22.467], [1.972, 1.372, 24.232], [0.22, 1.424, 22.276], [0.032, 8.246, 18.454], [7.183, 1.771, 20.199], [7.219, 7.918, 23.867], [7.178, 3.429, 18.945], [1.973, 4.276, 19.177], [1.972, 10.506, 22.76], [5.453, 9.51, 18.773], [3.727, 6.964, 20.131], [3.591, 5.555, 18.606], [8.982, 10.836, 20.631], [7.177, 0.471, 18.677], [2.322, 9.738, 16.762], [3.73, 1.424, 22.278], [1.972, 9.061, 24.288], [3.702, 1.58, 20.191], [0.412, 3.029, 18.546], [7.22, 1.424, 22.279], [0.224, 4.144, 22.465], [5.469, 9.065, 24.294], [1.976, 5.258, 22.754], [8.973, 6.621, 24.234], [5.475, 3.818, 24.28], [8.95, 9.076, 14.342], [3.904, 0.671, 15.225], [4.689, 9.957, 12.5], [8.961, 1.418, 15.396], [1.939, 1.853, 16.558], [5.159, 2.42, 14.752], [1.133, 8.38, 13.578], [3.696, 10.824, 18.656], [7.838, 5.88, 18.086], [1.99, 10.733, 20.599], [3.508, 6.204, 15.714], [3.427, 8.713, 14.595], [5.046, 9.302, 16.737], [8.698, 3.834, 16.871], [9.35, 7.778, 16.344], [6.747, 0.167, 14.466], [1.027, 2.115, 12.342], [2.731, 6.454, 13.18], [0.33, 5.538, 18.67], [0.902, 1.475, 14.351]]}, "run_times": ["melt and quench of 2 cells with the learned potential PET-MAD, 64 runs (164 atoms): 2,105 to 6,146 s each on 4 vCPUs (AMD EPYC, Intel Xeon).", "r²SCAN relaxation, 128 runs (164 atoms): 163 to 2,644 s each on 16 vCPUs (AMD EPYC, Intel Xeon).", "HSE06 single point, 4 runs (164 atoms): 470 to 730 s each on 16 vCPUs (AMD EPYC, Intel Xeon)."]}